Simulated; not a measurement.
{"formula": "Ca3LaSb3", "space_group": "P2_13", "property": "orbital make-up of the electronic states", "method": {"name": "r²SCAN+rVV10, with Löwdin's projections of the states", "program": "our DFT code", "known_error": "In our tests on 61 crystals, our DFT code and VASP agreed within 0.05 eV on a centre and 1 point on a share nine times in ten, but another choice of orbitals often changes a share by 10 to 60% of itself, and typically moves a centre by 0.1 eV, or by 0.3 for an early metal's d and 0.7 for a metal's p."}, "notes": ["Our DFT code projects the states on free atoms' orbitals, made orthogonal by Löwdin's method, and our own script averages over energy, so counts and shares are approximate.", "A shell's centre is the mean energy of the middle 80% of its filled states, over all its element's atoms, and its marks are the means around their 10% and 90% points. Its count includes its share of the bonds, so a formally empty shell has one too.", "Energies are from the valence-band top, and states are counted down to −12 eV, or −17 for La 5d, Sb 5s and Sb 5p. A shell may have gaps between its marks, so its centre is a mean and needn't be a level. Weight in a distant band can pull a mark far out, and the centre too.", "The shares of the highest filled and the lowest empty state are means over any states that are degenerate with them. Those within 0.3 eV can differ, since a flatter band nearby can outweigh that state.", "The rest of the states lies in shells that aren't named, such as most elements' outer s, or in no orbital, as between the atoms. Most metals' empty p shells aren't projected on, so their neighbours' counts and shares take in part of that weight.", "The empty d shell of Ca is projected on for the shares, and not for the counts.", "The d shells of Ca and La are wide enough to take in part of the neighbours' states, so their weight in the filled states can be too high.", "The f shell of La is empty in the free atom, so its count is mixed in from other states, and its weight in the filled states depends much on the projection.", "r²SCAN puts the empty f levels of La too low, so their share of the lowest empty states can be too high.", "These states are calculated without spin–orbit coupling, which would split Sb 5p.", "The remaining notes are on the crystal's structure and ground state.", "Without spin–orbit coupling, a narrow gap in r²SCAN+rVV10 of a compound of Sb, Te, Hg or Tl can be too wide as well as too narrow.", "With spin–orbit coupling a gap in r²SCAN+rVV10 is usually too narrow, so it needn't be nearer the real one than the gap without."], "caution": "The crystal's structure or ground state is in some doubt; see the notes after the results.", "structure": {"cell": {"a": 9.532}, "sites": [["Ca", "4a", 0.0711, 0.0711, 0.0711], ["Ca", "4a", 0.5744, 0.5744, 0.5744], ["Ca", "4a", 0.8204, 0.8204, 0.8204], ["La", "4a", 0.3194, 0.3194, 0.3194], ["Sb", "12b", 0.0019, 0.7498, 0.1233]], "relaxed_in": "r²SCAN+rVV10", "starting_structure": "a calculated one from the Alexandria database"}, "values": {"filled_shells": {"La 5d": {"electrons_per_atom": 2.1, "centre_eV": null, "lower_mark_eV": null, "upper_mark_eV": -0.9}, "La 4f": {"electrons_per_atom": 0.2, "centre_eV": -1.14, "lower_mark_eV": -3.3, "upper_mark_eV": -0.4}, "Sb 5s": {"electrons_per_atom": 1.7, "centre_eV": -8.58, "lower_mark_eV": -9.0, "upper_mark_eV": -7.7}, "Sb 5p": {"electrons_per_atom": 4.5, "centre_eV": -1.72, "lower_mark_eV": -3.0, "upper_mark_eV": -0.7}}, "shares_within_0.3_eV_of_the_valence_band_top_percent": {"Sb 5p": 74, "Ca 3d": 11, "La 5d": 7, "La 4f": 5, "the rest": 3}, "shares_within_0.3_eV_of_the_conduction_band_bottom_percent": {"La 5d": 46, "Ca 3d": 36, "Sb 5p": 5, "La 4f": 3, "Sb 5s": 1, "the rest": 10}, "shares_of_the_highest_filled_state_percent": {"Sb 5p": 82, "La 4f": 8, "Ca 3d": 4, "La 5d": 4, "the rest": 3}, "shares_of_the_lowest_empty_state_percent": {"La 5d": 48, "Ca 3d": 34, "Sb 5p": 3, "La 4f": 2, "the rest": 12}}, "ground_state": {"method": "r²SCAN+rVV10", "program": "our DFT code", "energy_above_hull_meV_per_atom": 0, "magnetic_order": "none"}, "notes_on_the_results": {"notes": ["Part of La 5d lies far down, among the s bands, which pull its lower mark down to −7.3 eV, and can pull its centre too, which comes out at −2.32 eV, so neither is given as a value.", "The remaining notes are on the crystal's structure and ground state.", "An estimate puts this formula's other structure higher. It rests on a stored DFT result in our DFT code's r²SCAN+rVV10.", "The ground state's band edges weren't searched for again with spin–orbit coupling, so its gap with that may be too wide."]}, "run_times": {"this_property": ["Our DFT code, r²SCAN+rVV10 single point with density of states, 2 runs (28 atoms, 3×3×3 k-mesh, 6×6×6 k-mesh for the density of states): 2.0 to 3.0 min each on 16 vCPUs (AMD EPYC).", "Of these, the runs added for the analysis of the shells (methods run: r²SCAN+rVV10) used 33 vCPU-minutes.", "Of these, the runs added for the analysis of the band edges (methods run: r²SCAN+rVV10) used 47 vCPU-minutes.", "A calculation may also rest on runs that weren't added for it."]}}